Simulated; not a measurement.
{"formula": "BiOI", "space_group": "P4/nmm", "property": "the band gap in LAK, TASK, mTASK or HLE17, semilocal stand-ins for a hybrid", "method": {"name": "a meta-GGA made for gaps, starting from the crystal as relaxed in r²SCAN+rVV10", "program": "VASP 6.6.1", "settings": {"functional": "TASK"}, "run_in": "TASK", "in_general": "Each meta-GGA is self-consistent on the ground state's structure and magnetic order, without spin–orbit coupling. In our tests against measured gaps, mean errors for s–p semiconductors and wide-gap insulators were: TASK +0.1 and −0.5 eV, mTASK +0.4 and +0.5, LAK −0.2 and −2.4, HLE17 −0.3 and −1.7, and r²SCAN −0.6 and −2.5. All were low for oxides with empty d shells, and TASK averaged −0.7 in oxides and fluorides. VASP gives the levels, and our own scripts find the band edges. Any check in GPAW calls Libxc through a wrapper of our own for LAK and HLE17, and makes some of its PAW files afresh.", "caveats": ["With Tl, Pb or Bi, TASK's gaps lay 0.9 eV over the measured ones on average in our 15 tests, partly for want of spin–orbit coupling."]}, "notes": ["With Tl, Pb or Bi, TASK's gaps lay 0.9 eV over the measured ones on average in our 15 tests, partly for want of spin–orbit coupling."], "values": {"band_gap_in_TASK_in_eV": 2.59, "excess_of_the_least_direct_gap_over_the_band_gap_in_TASK_in_eV": 0.27}, "structure": {"origin_choice": 2, "cell": {"a": 3.99, "c": 9.239}, "sites": [["Bi", "2c", 0.25, 0.25, 0.1319], ["O", "2a", 0.75, 0.25, 0], ["I", "2c", 0.25, 0.25, 0.6689]], "relaxed_in": "r²SCAN+rVV10", "starting_structure": "a measured one from the Crystallography Open Database"}, "notes_on_the_results": {"notes": ["Band gap in TASK, by VASP, on the structure that r²SCAN+rVV10 gave: 2.59 eV, indirect, from a point near k = (0.42, 0, 0.5) to Z. The least direct gap is 2.87 eV, at Z. Here k is in the reciprocal axes of the conventional cell.", "Band gap in r²SCAN+rVV10 itself, by our DFT code in the ground state: 1.90 eV, indirect, from a point near k = (0.42, 0, 0.5) to Z."]}, "run_times": {"this_calculation": ["VASP, TASK ground state and band-edge search (6 atoms, 64 k-points): 2.0 min on 16 vCPUs (AMD EPYC)."]}}